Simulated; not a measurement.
{"what": "Decomposition of ZrCl3 in the gas", "formula": "ZrCl3", "about": "The first step by which one uncharged molecule falls into two, in the gas, which competes with atomic layer deposition. Routes of several steps, chains of radicals, reactions between molecules and those on surfaces weren't searched, and any of them can be far faster. The molecule is a precursor, a co-reactant or a possible by-product of a cycle that deposits a conductor, and may never have been made. Formulas show which atoms are joined, and no multiple bonds.", "method": {"program": "Our DFT code, in Gaussian basis sets, with all electrons and scalar relativity (X2C), but for the values that are marked as in plane waves.", "search": "The learned potential OrbMol-v2 searched each species' shapes, conformers and spins. It also ranked the breaking of every bond outside a ring, and the usual eliminations, in which an atom or group moves through a ring of up to six to another that then leaves. It sought the saddles of up to six with low products. DFT followed the loss of each ligand from a metal, and what the potential found likeliest of the rest. Retro-ene steps, those that break two bonds of a ring, and most within one alkyl group weren't searched.", "structures": "The lowest few forms of each low spin, and the saddles, were relaxed in PBE0-D3(BJ), which also gave the harmonic vibrations. That used x2c-TZVPPall on C and H, and the energies' basis on other atoms.", "energies": "Single points on those structures, each with a search for lower electronic states, in x2c-TZVPPall (quadruple zeta from K on) with added diffuse functions, and with no counterpoise correction. Open shells are unrestricted, and so is a singlet where that lowers it. Each species has the spin that is lowest in ωB97M-V, which is the main method, and a saddle has the molecule's. ωB97M(2) is a double hybrid, which can fail badly for a partly filled d shell.", "CCSD(T)": "On restricted Hartree–Fock orbitals, in x2c-TZVPPall, plus MP2's change on going to x2c-QZVPPall with added diffuse functions. Hf to Hg instead have cc-pwCVTZ-PP and cc-pwCVQZ-PP, with core potentials. The valence is correlated, with any shells just under it. It isn't extrapolated to a complete basis.", "ωB97M-V in PySCF": "A repeat in a second code, PySCF, on the same structures, in def2-TZVPPD, which has core potentials beyond Kr and otherwise no relativity.", "plane_waves": "Four functionals that are used on metals' surfaces are shown for comparison, and enter no rate. They are PAW single points on the same structures and spins, with 10 Å or more between periodic images, and cutoffs centred on 510 or 570 eV. RPBE has no dispersion, and optB88-vdW is close kin to rev-vdW-DF2, so their agreement shows little.", "thermal_terms": "An ideal gas of rigid rotors with unscaled harmonic vibrations, in one conformer. The entropy of modes under about 100 cm⁻¹ is damped by Grimme's formula. All the methods share these terms, and the spin–orbit shift.", "charges_and_bond_orders": "Intrinsic charges come from our DFT code's own form of intrinsic atomic orbitals, and bond orders are Wiberg–Mayer indices in similar orbitals.", "rates": "A channel with a saddle has transition-state theory's rate, with no tunnelling. One without is a rough ceiling, as no path was calculated: the equilibrium constant, times the rate at which its products would rejoin at every collision of hard spheres 5 Å across. That ceiling and kT/h cap every channel. A barrier to rejoining, a change of spin or the need to line up can make the real rate lower by powers of ten. Each is then slowed to 100 Pa of N2 by Lindemann and Hinshelwood's formula, with strong collisions and harmonic states. They're forward rates alone, and an error of 10 kJ/mol changes one 8-fold at 300 °C. The shared entropies' error can be tenfold too, and isn't in the spread."}, "check_against_measurements": "On 30 measured transition metals' bond enthalpies (nearly all to F, Cl or methyl, and none of them to Zr or Hf), ωB97M-V is off by a mean of 18 kJ/mol (4.8%), and passes the marks that were set beforehand. Those had too few cases like this molecule's fastest channel to check it. Against 5 measured rates of silanes' and aluminium alkyls' eliminations at high pressure, the rates were off by a mean factor of 18.1 in ωB97M-V, 19.8 in PBE0-D3(BJ) and 86.0 in r²SCAN-D4. As free-energy barriers, in ωB97M-V, 8 differences between them of over 0.2 eV (0.68 on average) were 29% off, and 100% had the right sign. So ωB97M-V missed our pass mark (tenfold, with differences under 50% off and 85% right in sign). No transition metal's rate was checked, nor the slowing at low pressure.", "searched": {"starts_of_the_molecule": 20, "channels_ranked_by_the_learned_potential": 2, "saddles_sought": 0, "saddles_that_it_found": 0}, "doubts": ["Some of these results are doubtful; see the notes after them."], "channels": [{"reaction": "ZrCl3 → ZrCl2 + Cl", "how": "a ligand leaves the metal", "products_less_the_molecule": {"enthalpy_at_298_K_kJ_per_mol": {"ωB97M-V": 513.1, "PBE0-D3(BJ)": 507.2, "r²SCAN-D4": 513.8, "ωB97M(2)": 511.5, "CCSD(T)": 510.2, "ωB97M-V in PySCF": 512.2}, "agreement": "They agree on its sign, and span 7 kJ/mol, or 1% of ωB97M-V's.", "the_same_in_plane_waves": {"rev-vdW-DF2": 517.7, "r²SCAN+rVV10": 514.4, "optB88-vdW": 513.2, "RPBE": 491.5}, "spin–orbit_shift_within_those_kJ_per_mol (self-consistent two-component PBE0's)": -3.9, "PBE0-D3(BJ)_entropy_at_298_K_and_1_bar_J_per_mol_K": 133}, "ceiling_on_the_forward_rate_at_300_°C": {"log10_per_s_in_100_Pa_of_N2": {"ωB97M-V": -32.4, "PBE0-D3(BJ)": -31.9, "r²SCAN-D4": -32.4, "ωB97M(2)": -32.2, "CCSD(T)": -32.1}, "in_ωB97M-V": {"at_high_pressure": {"log10_per_s": -29.8, "Arrhenius_energy_kJ_per_mol": 513, "log10_of_the_prefactor_per_s": 17.0}, "log10_of_the_share_of_10_Pa_of_this_reactant_that_this_step_alone_would_split_at_equilibrium": -17.8}}}], "these_channels_together": {"conditions": "10 Pa of the vapour in 100 Pa of N2. In ωB97M-V at 300 °C the fastest is ZrCl3 → ZrCl2 + Cl, which has only a ceiling. It's for single molecules, with no oligomer counted.", "fastest_of_them_at_300_°C": "the same in every method", "log10_of_the_ceiling_on_the_forward_rate_per_s": {"100 °C": {"ωB97M-V": -56.7, "PBE0-D3(BJ)": -55.9, "r²SCAN-D4": -56.8, "ωB97M(2)": -56.5, "CCSD(T)": -56.3}, "200 °C": {"ωB97M-V": -41.9, "PBE0-D3(BJ)": -41.3, "r²SCAN-D4": -42.0, "ωB97M(2)": -41.7, "CCSD(T)": -41.6}, "300 °C": {"ωB97M-V": -32.4, "PBE0-D3(BJ)": -31.9, "r²SCAN-D4": -32.4, "ωB97M(2)": -32.2, "CCSD(T)": -32.1}, "400 °C": {"ωB97M-V": -25.7, "PBE0-D3(BJ)": -25.3, "r²SCAN-D4": -25.8, "ωB97M(2)": -25.6, "CCSD(T)": -25.5}}, "spread_across_methods_in_powers_of_ten": {"100 °C": 0.9, "200 °C": 0.7, "300 °C": 0.6, "400 °C": 0.5}, "°C_at_which_the_ceiling_on_the_forward_rate_reaches_0.01_per_s": {"ωB97M-V": "over 800", "PBE0-D3(BJ)": "over 800", "r²SCAN-D4": "over 800", "ωB97M(2)": "over 800", "CCSD(T)": "over 800"}, "°C_at_which_ZrCl3 → ZrCl2 + Cl_alone_would_split_1%_of_10_Pa_of_its_reactant_at_equilibrium": {"ωB97M-V": "over 800", "PBE0-D3(BJ)": "over 800", "r²SCAN-D4": "over 800", "ωB97M(2)": "over 800", "CCSD(T)": "over 800"}}, "species": [{"species": "ZrCl3", "spin_in_ωB97M-V": "doublet", "spins_relaxed_in_DFT": ["doublet"], "in_PBE0-D3(BJ)": {"ligands": [{"ligand": "Cl", "count": 3, "distances_Å": {"Zr–Cl": [2.327]}, "summed_bond_order": 1.03, "intrinsic_charge_e": -0.36}], "centre's_charge_e": {"intrinsic": 1.07, "Bader": 1.92}, "dipole_moment_D": 0.0, "highest_filled_level_eV": -6.25, "orbital_gap_eV": 3.61, "zero_point_energy_kJ_per_mol": 8.6, "entropy_at_298_K_J_per_mol_K": 342, "atoms_Å": "Zr 0.000 0.000 0.000; Cl 0.752 1.088 1.914; Cl -2.159 0.375 -0.784; Cl 1.412 -1.464 -1.131"}}, {"species": "ZrCl2", "spin_in_ωB97M-V": "triplet", "spins_relaxed_in_DFT": ["singlet", "triplet"], "other_low_spins'_electronic_energies_over_it_kJ_per_mol": {"broken-symmetry singlet": {"ωB97M-V": 8.9, "PBE0-D3(BJ)": 16.4, "r²SCAN-D4": 16.2, "ωB97M(2)": 14.6}}, "in_PBE0-D3(BJ)": {"ligands": [{"ligand": "Cl", "count": 2, "distances_Å": {"Zr–Cl": [2.345]}, "summed_bond_order": 0.99, "intrinsic_charge_e": -0.41}], "centre's_charge_e": {"intrinsic": 0.81, "Bader": 1.37}, "atoms_Å": "Zr 0.000 0.000 0.000; Cl 1.639 1.476 0.796; Cl -1.665 -0.206 -1.639"}}, {"species": "Cl", "spin_in_ωB97M-V": "doublet"}], "relaxed_again_in_plane_waves": {"method": "From the same search, relaxed in rev-vdW-DF2 with the spin held, and with vibrations by finite differences. Its entropy is harmonic, at 1 bar, with softer modes raised to 50 cm⁻¹.", "species": [{"species": "ZrCl3", "in_rev-vdW-DF2": {"spin": "doublet", "entropy_at_298_K_J_per_mol_K": 351, "wavenumbers_cm⁻¹_(imaginary_as_negative)": "51 87 87 350 413 413"}}]}, "notes_on_the_results": {"doubts": ["In ωB97M-V the broken-symmetry singlet of ZrCl2 is only 9 kJ/mol higher, which is too little to be sure of its spin."]}, "run_times": ["search over shapes, conformers and spins, with the learned potential OrbMol-v2, 2 runs (3 to 4 atoms): 20 to 21 s each on 4 vCPUs (AMD EPYC, Intel Xeon).", "rev-vdW-DF2 relaxations and vibrations in plane waves, in our DFT code (4 atoms): 1,032 s on 8 vCPUs (AMD EPYC).", "single points in four functionals in plane waves, in our DFT code, 4 runs (1 to 4 atoms): 89 to 573 s each on 8 vCPUs (AMD EPYC, Intel Xeon).", "PBE0-D3(BJ) relaxations and vibrations, in our DFT code, 3 runs (1 to 4 atoms): 5 to 2,199 s each on 4 vCPUs (AMD EPYC, Intel Xeon).", "single points in four functionals, with PBE0's charges and bond orders, in our DFT code, 4 runs (1 to 4 atoms): 4 to 464 s each on 4 vCPUs (AMD EPYC, Intel Xeon).", "survey of the ways to fall apart, with the learned potential OrbMol-v2 (4 atoms): 32 s on 4 vCPUs (Intel Xeon).", "PBE0 single points without and with spin–orbit coupling, in our DFT code, 3 runs (2 to 4 atoms): 3 to 94 s each on 4 vCPUs (AMD EPYC, Intel Xeon).", "CCSD(T) in a triple-zeta basis, and MP2 in a quadruple-zeta one, in our DFT code, 2 runs (3 to 4 atoms): 222 to 615 s each on 8 vCPUs (Intel Xeon).", "CCSD(T) in a triple-zeta basis, and MP2 in a quadruple-zeta one, in our DFT code (1 atoms): 3 s on 4 vCPUs (AMD EPYC)."]}